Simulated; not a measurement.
{"material": "amorphous SiO₂/largely crystalline HfO₂ with an oxide layer of 50% Lu and 50% Nd", "family": "dipole layers between amorphous silica and largely crystalline hafnia", "design": {"dopant": "Lu", "codopant": "Nd", "share": 50}, "added_cations_1e14_per_cm2": {"Lu": 3.63, "Nd": 3.63}, "method": "Learned potentials made this structure. NEP89 quenched the two films, and PET-MAD relaxed them, and then, with every mass set to 25 u, melted the middle of the stack at 5000 K, held it at 3200 K for 4.5 ps, cooled it to 1400 K in 9 ps and then to 100 K, and relaxed it. r²SCAN in our DFT code at 500 eV (PAW, Γ point, dipole correction) then relaxed it for up to 12 steps, towards 0.12 eV/Å. Atoms tagged 0 stayed where the potentials put them, and those tagged 2 moved as one body. The undoped stacks' and crystalline oxides' values were calculated beforehand in our DFT code, with the same PAW files. A threshold shift is the vacuum step of a blank, which is the same stack with a layer of HfO₂, less this stack's. The learned potential is poor for open 4f shells, so it melted La in place of Nd, and only the DFT relaxation tells the two apart. There Nd is trivalent, with its 4f electrons held in the core, so their levels are left out of the gap.", "check_against_measurements": "This method missed its check: for six elements, differences between mean shifts were 0.32 V off, where 0.25 was allowed and predicting no change gives 0.44. That supports a large change's direction, and not its size. The other quantities are unchecked. No measured shift was compared for Lu. No measured shift was compared for Nd.", "limits": "There is no silicon channel, gate metal or fixed charge, and the layer was put at the interface by hand. The potentials have no explicit long-range electrostatics. PET-MAD's energies favour large dipoles more than r²SCAN's do, so it probably exaggerates differences between layers. The slab's free faces can set its gap. The melt's height is fixed by an assumed volume for each oxide, which the added thickness mostly repeats.", "note": "This is one small glass. Its step scatters from glass to glass by 0.6 to 1.2 V, depending on the layer, so only the mean of many is a prediction. A state's shares are as our DFT code divides it among the atoms, and another division would give other shares.", "caution": "Some of these results are doubtful; see the notes after them.", "zero_of_the_shifts": "The blank only adds HfO₂ to HfO₂, which should shift nothing, yet its vacuum step lies 0.26 ± 0.05 V from that of the stack with no layer, for an unknown cause. So the zero of these shifts is unsure by about that much, and those from the blank were mostly more negative than the measured ones.", "threshold_shift_of_all_cells_V": {"mean": -0.295, "standard_error": 0.064, "cells": 128, "mean_from_the_stack_with_no_layer": -0.03}, "r2SCAN": {"vacuum_step_hafnia_less_silica_eV": -1.7, "slab_gap_eV": 3.727, "highest_filled_state_shares": {"Si": 0.03, "O": 0.95, "Hf": 0.0, "Nd": 0.01, "Lu": 0.02}, "lowest_empty_state_shares": {"Si": 0.0, "O": 0.46, "Hf": 0.54, "Nd": 0.0, "Lu": 0.0}, "threshold_shift_V": 0.16, "largest_force_left_eV_per_angstrom": 0.095, "dopants": {"Lu": {"effective_coordination_number": 5.22, "oxygen_bond_angstrom": 2.21, "share_of_its_oxygens_on_Si": 0.53, "share_of_its_oxygens_on_Hf": 0.53}, "Nd": {"effective_coordination_number": 5.82, "oxygen_bond_angstrom": 2.428, "share_of_its_oxygens_on_Si": 0.62, "share_of_its_oxygens_on_Hf": 0.38}}, "Si_O_Si_bridges": 38, "oxygens_on_one_Si": 20, "O_O_bonds": 0}, "structure_from_the_learned_potentials": {"cell_angstrom": [10.5, 10.5, 30.0], "elements": "Si O Si O O O O Si Si Si O Si Si O O O O O Si O O O Si Si O O Si O O Si Si O Si O O O O O Si O O Si O O O O O Si Si O O O O Si Si O O O O O O Si Si O O O O Si O Si O O O Hf Hf O Hf Hf O Hf Hf O O O O O O O O O Hf Hf Hf O O O O O O O Hf Hf Hf Hf O O O O Hf O O O Hf O O Hf O O O O O Hf O O O O O Hf O O O O Hf O Hf Hf Hf Hf O O O O O Hf O O O Nd Nd O Lu Lu Nd O Lu O O O Nd O Lu O O O", "tags": "11111001000011011001110101010110000100111000010100101100000111001011101122211121121121111122211112121112121211111212221211212212111211111211122111111111111111111111", "positions_angstrom": [[6.561, 6.591, 10.07], [0.548, 10.224, 12.666], [0.445, 4.231, 10.701], [1.75, 4.611, 17.044], [6.998, 0.561, 9.608], [4.228, 0.771, 6.292], [3.615, 0.023, 8.646], [0.865, 7.064, 10.08], [8.544, 1.323, 6.408], [1.654, 8.799, 6.912], [7.317, 7.693, 6.389], [6.32, 3.353, 6.444], [7.947, 4.102, 11.263], [7.314, 2.958, 10.342], [10.498, 6.438, 8.833], [3.802, 2.886, 12.685], [9.342, 4.379, 10.475], [3.289, 8.769, 6.743], [4.272, 9.977, 7.261], [7.182, 7.832, 10.936], [0.771, 3.276, 11.922], [0.887, 7.739, 15.712], [1.027, 1.058, 6.123], [6.308, 2.044, 9.499], [3.034, 5.487, 8.309], [4.95, 1.948, 10.411], [7.544, 6.204, 7.032], [0.28, 8.349, 10.884], [8.376, 9.32, 8.272], [4.699, 1.696, 12.035], [8.12, 6.663, 14.904], [3.107, 3.1, 7.418], [0.102, 6.146, 7.253], [7.594, 2.522, 5.859], [7.888, 10.376, 5.992], [4.126, 2.059, 17.773], [9.104, 5.886, 6.725], [1.35, 9.315, 8.454], [2.622, 4.222, 15.712], [9.541, 0.086, 10.396], [2.435, 7.358, 9.868], [2.081, 4.222, 7.953], [1.308, 1.248, 7.729], [0.946, 4.78, 6.946], [2.177, 1.953, 5.345], [10.037, 0.548, 17.498], [8.712, 1.345, 8.052], [7.026, 8.031, 12.555], [7.343, 9.203, 6.992], [6.665, 4.953, 6.451], [7.239, 9.56, 12.977], [1.139, 9.95, 5.865], [8.247, 7.204, 13.36], [3.543, 6.167, 9.698], [8.544, 0.18, 9.176], [5.803, 9.532, 7.384], [6.145, 2.661, 7.922], [0.892, 7.412, 6.604], [7.179, 6.339, 8.61], [6.833, 5.33, 11.079], [1.265, 3.83, 9.337], [0.374, 9.99, 11.115], [2.012, 0.276, 8.84], [4.918, 3.121, 5.607], [0.773, 5.824, 11.166], [10.025, 1.533, 5.763], [1.574, 0.402, 10.386], [9.293, 1.394, 16.297], [3.536, 5.108, 10.882], [3.613, 2.255, 6.118], [5.0, 6.886, 9.735], [8.187, 3.837, 12.835], [1.959, 9.64, 22.806], [8.965, 7.968, 23.936], [0.226, 5.532, 22.328], [6.223, 3.987, 18.359], [8.991, 2.669, 21.721], [8.332, 9.262, 17.376], [8.974, 4.542, 22.834], [2.495, 8.582, 16.522], [5.613, 7.526, 20.012], [7.216, 6.723, 24.064], [4.138, 4.8, 16.118], [7.172, 3.67, 21.26], [5.463, 1.576, 23.511], [1.892, 1.794, 19.695], [7.165, 8.669, 21.028], [7.005, 5.475, 15.083], [8.794, 10.046, 19.515], [5.179, 10.053, 14.952], [3.706, 0.241, 23.343], [7.207, 0.24, 23.355], [5.462, 7.977, 23.93], [4.871, 9.426, 19.838], [7.261, 1.113, 21.53], [10.061, 2.198, 15.115], [8.168, 2.551, 16.731], [3.717, 9.163, 24.646], [7.404, 6.087, 20.288], [8.966, 1.572, 23.526], [0.275, 0.257, 19.61], [3.865, 0.96, 15.937], [3.6, 0.642, 19.321], [3.726, 5.535, 22.326], [3.642, 6.425, 20.412], [1.964, 1.576, 23.508], [3.735, 3.676, 21.082], [1.954, 7.069, 22.13], [6.228, 2.129, 17.618], [3.701, 1.13, 21.503], [3.928, 7.695, 15.603], [9.02, 5.2, 17.811], [1.966, 2.621, 21.684], [5.476, 4.549, 22.823], [8.887, 2.662, 19.675], [0.204, 0.238, 23.354], [5.456, 7.068, 22.124], [3.715, 6.721, 24.067], [9.531, 5.836, 15.13], [0.211, 9.158, 24.655], [2.046, 9.735, 19.53], [6.782, 10.344, 19.938], [7.205, 9.161, 24.655], [0.21, 6.326, 20.299], [1.975, 4.546, 22.825], [0.216, 6.717, 24.073], [5.122, 6.49, 18.322], [7.23, 5.533, 22.326], [0.257, 3.642, 21.349], [3.851, 0.332, 12.39], [6.901, 0.265, 17.916], [5.464, 9.641, 22.794], [6.736, 0.453, 14.275], [0.121, 8.906, 20.655], [7.986, 4.372, 19.156], [8.895, 7.921, 20.167], [5.46, 2.593, 21.715], [1.961, 7.972, 23.935], [8.368, 0.159, 15.633], [7.669, 7.819, 15.955], [0.11, 1.102, 21.471], [8.968, 7.065, 22.128], [8.959, 9.636, 22.809], [1.729, 7.714, 20.145], [6.127, 1.646, 12.844], [2.086, 4.91, 14.346], [5.541, 1.598, 19.767], [3.692, 4.68, 18.61], [4.129, 5.279, 12.944], [5.756, 1.854, 15.701], [3.923, 8.979, 13.507], [0.225, 6.271, 17.229], [1.646, 1.756, 13.272], [2.766, 7.303, 12.96], [5.503, 6.527, 16.304], [2.055, 7.297, 18.171], [3.487, 10.17, 17.462], [5.581, 7.506, 13.076], [0.726, 6.939, 13.494], [7.107, 8.293, 18.646], [8.617, 3.866, 14.865], [2.705, 2.579, 15.444], [2.556, 10.124, 15.033], [9.699, 8.017, 18.157]]}, "structure_after_r2SCAN": {"cell_angstrom": [10.5, 10.5, 30.0], "elements": "Si O Si O O O O Si Si Si O Si Si O O O O O Si O O O Si Si O O Si O O Si Si O Si O O O O O Si O O Si O O O O O Si Si O O O O Si Si O O O O O O Si Si O O O O Si O Si O O O Hf Hf O Hf Hf O Hf Hf O O O O O O O O O Hf Hf Hf O O O O O O O Hf Hf Hf Hf O O O O Hf O O O Hf O O Hf O O O O O Hf O O O O O Hf O O O O Hf O Hf Hf Hf Hf O O O O O Hf O O O Nd Nd O Lu Lu Nd O Lu O O O Nd O Lu O O O", "tags": "11111001000011011001110101010110000100111000010100101100000111001011101122211121121121111122211112121112121211111212221211212212111211111211122111111111111111111111", "positions_angstrom": [[6.572, 6.58, 10.065], [0.65, 10.125, 12.655], [0.488, 4.287, 10.732], [2.219, 4.801, 16.837], [7.01, 0.591, 9.629], [4.228, 0.771, 6.292], [3.615, 0.023, 8.646], [0.878, 7.066, 10.05], [8.544, 1.323, 6.408], [1.654, 8.799, 6.912], [7.317, 7.693, 6.389], [6.32, 3.353, 6.444], [8.004, 4.114, 11.23], [7.379, 3.021, 10.249], [10.498, 6.438, 8.833], [3.911, 3.033, 12.596], [9.387, 4.465, 10.469], [3.289, 8.769, 6.743], [4.272, 9.977, 7.261], [7.165, 7.88, 10.836], [0.774, 3.305, 11.936], [1.253, 8.212, 15.464], [1.027, 1.058, 6.123], [6.35, 2.084, 9.459], [3.034, 5.487, 8.309], [4.921, 2.092, 10.23], [7.544, 6.204, 7.032], [0.312, 8.376, 10.838], [8.376, 9.32, 8.272], [4.731, 1.858, 11.844], [8.556, 6.883, 14.6], [3.107, 3.1, 7.418], [0.102, 6.146, 7.253], [7.594, 2.522, 5.859], [7.888, 10.376, 5.992], [4.563, 2.45, 17.378], [9.104, 5.886, 6.725], [1.35, 9.315, 8.454], [2.929, 4.484, 15.407], [9.536, 0.094, 10.411], [2.436, 7.374, 9.795], [2.081, 4.222, 7.953], [1.308, 1.248, 7.729], [0.946, 4.78, 6.946], [2.177, 1.953, 5.345], [10.494, 0.697, 17.065], [8.712, 1.345, 8.052], [7.25, 8.164, 12.436], [7.343, 9.203, 6.992], [6.665, 4.953, 6.451], [7.467, 9.723, 12.7], [1.139, 9.95, 5.865], [8.594, 7.398, 13.046], [3.523, 6.159, 9.688], [8.544, 0.18, 9.176], [5.803, 9.532, 7.384], [6.145, 2.661, 7.922], [0.892, 7.412, 6.604], [7.179, 6.339, 8.61], [6.869, 5.353, 11.118], [1.271, 3.86, 9.348], [0.39, 10.012, 11.091], [2.012, 0.276, 8.84], [4.918, 3.121, 5.607], [0.808, 5.891, 11.199], [10.025, 1.533, 5.763], [1.565, 0.442, 10.378], [9.738, 1.562, 15.889], [3.447, 5.087, 10.843], [3.613, 2.255, 6.118], [4.997, 6.84, 9.793], [8.286, 3.758, 12.782], [2.436, 9.858, 22.32], [9.442, 8.186, 23.45], [0.703, 5.75, 21.842], [6.717, 4.245, 17.932], [9.465, 2.883, 21.236], [8.797, 9.489, 16.937], [9.451, 4.76, 22.347], [2.819, 9.036, 16.403], [6.069, 7.774, 19.52], [7.692, 6.941, 23.578], [4.486, 5.105, 15.605], [7.645, 3.898, 20.789], [5.94, 1.794, 23.024], [2.34, 1.93, 19.254], [7.611, 8.906, 20.602], [7.522, 5.667, 14.871], [9.266, 10.285, 19.122], [5.573, 10.405, 14.582], [4.183, 0.459, 22.857], [7.684, 0.458, 22.868], [5.939, 8.195, 23.443], [5.283, 9.655, 19.411], [7.725, 1.346, 21.056], [10.574, 2.371, 14.778], [8.649, 2.735, 16.346], [4.194, 9.381, 24.16], [7.923, 6.324, 19.796], [9.442, 1.79, 23.04], [0.727, 0.466, 19.114], [4.306, 1.35, 15.525], [4.083, 0.916, 18.828], [4.202, 5.753, 21.84], [4.137, 6.638, 19.932], [2.441, 1.794, 23.022], [4.205, 3.899, 20.566], [2.431, 7.287, 21.643], [6.697, 2.386, 17.21], [4.175, 1.356, 21.032], [4.187, 8.118, 15.406], [9.545, 5.288, 17.229], [2.434, 2.834, 21.205], [5.953, 4.767, 22.337], [9.346, 2.891, 19.2], [0.681, 0.456, 22.867], [5.933, 7.286, 21.638], [4.192, 6.939, 23.581], [10.038, 6.192, 14.743], [0.688, 9.376, 24.168], [2.429, 9.882, 18.623], [7.234, 10.561, 19.472], [7.682, 9.379, 24.169], [0.695, 6.54, 19.839], [2.452, 4.764, 22.339], [0.693, 6.935, 23.587], [5.628, 6.788, 17.792], [7.707, 5.751, 21.84], [0.732, 3.863, 20.868], [3.88, 0.51, 12.207], [7.413, 0.527, 17.48], [5.941, 9.859, 22.308], [7.114, 0.779, 13.865], [0.67, 9.165, 20.198], [8.503, 4.628, 18.663], [9.362, 8.206, 19.752], [5.937, 2.82, 21.233], [2.438, 8.19, 23.449], [8.81, 0.375, 15.197], [8.096, 8.087, 15.581], [0.578, 1.327, 21.001], [9.445, 7.283, 21.642], [9.436, 9.854, 22.323], [2.189, 7.9, 19.658], [6.229, 1.776, 12.468], [2.269, 5.277, 14.17], [6.006, 1.818, 19.295], [4.228, 4.982, 18.127], [4.22, 5.487, 12.794], [6.207, 2.198, 15.299], [4.211, 9.202, 13.381], [0.72, 6.505, 16.784], [1.859, 1.776, 13.14], [3.094, 7.559, 12.69], [5.838, 6.864, 15.724], [2.545, 7.389, 17.757], [4.224, 10.521, 17.016], [5.929, 7.609, 13.242], [0.994, 7.521, 13.264], [7.548, 8.611, 18.245], [9.169, 4.118, 14.638], [2.981, 2.863, 15.126], [2.881, 10.507, 14.808], [10.111, 8.177, 17.773]]}, "notes_on_the_results": {"known_limit": "Where our DFT code holds a lanthanide's 4f shell in the core, it uses pslibrary's PAW files with an added f projector. That projector was set by agreement with VASP, so a repeat in VASP isn't wholly independent. "}, "run_times": ["melt and quench of 2 cells with the learned potential PET-MAD, 64 runs (164 atoms): 2,451 to 6,297 s each on 4 vCPUs (AMD EPYC, Intel Xeon).", "r²SCAN relaxation in our DFT code, 128 runs (164 atoms): 128 to 1,250 s each on 16 vCPUs (AMD EPYC, Intel Xeon).", "HSE06 single point in our DFT code, 4 runs (164 atoms): 422 to 1,020 s each on 16 vCPUs (AMD EPYC, Intel Xeon)."]}